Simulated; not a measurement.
{"material": "amorphous SiO₂/largely crystalline HfO₂ with an oxide layer of 75% Nd and 25% In", "family": "dipole layers between amorphous silica and largely crystalline hafnia", "design": {"dopant": "In", "codopant": "Nd", "share": 75}, "added_cations_1e14_per_cm2": {"In": 1.81, "Nd": 5.44}, "method": "Learned potentials made this structure. NEP89 quenched the two films, and PET-MAD relaxed them, and then, with every mass set to 25 u, melted the middle of the stack at 5000 K, held it at 3200 K for 4.5 ps, cooled it to 1400 K in 9 ps and then to 100 K, and relaxed it. r²SCAN in our DFT code at 500 eV (PAW, Γ point, dipole correction) then relaxed it for up to 12 steps, towards 0.12 eV/Å. Atoms tagged 0 stayed where the potentials put them, and those tagged 2 moved as one body. The undoped stacks' and crystalline oxides' values were calculated beforehand in our DFT code, with the same PAW files. A threshold shift is the vacuum step of a blank, which is the same stack with a layer of HfO₂, less this stack's. The learned potential is poor for open 4f shells, so it melted La in place of Nd, and only the DFT relaxation tells the two apart. There Nd is trivalent, with its 4f electrons held in the core, so their levels are left out of the gap.", "check_against_measurements": "This method missed its check: for six elements, differences between mean shifts were 0.32 V off, where 0.25 was allowed and predicting no change gives 0.44. That supports a large change's direction, and not its size. The other quantities are unchecked. No measured shift was compared for In. No measured shift was compared for Nd.", "limits": "There is no silicon channel, gate metal or fixed charge, and the layer was put at the interface by hand. The potentials have no explicit long-range electrostatics. PET-MAD's energies favour large dipoles more than r²SCAN's do, so it probably exaggerates differences between layers. The slab's free faces can set its gap. The melt's height is fixed by an assumed volume for each oxide, which the added thickness mostly repeats.", "note": "This is one small glass. Its step scatters from glass to glass by 0.6 to 1.2 V, depending on the layer, so only the mean of many is a prediction. A state's shares are as our DFT code divides it among the atoms, and another division would give other shares.", "caution": "Some of these results are doubtful; see the notes after them.", "zero_of_the_shifts": "The blank only adds HfO₂ to HfO₂, which should shift nothing, yet its vacuum step lies 0.26 ± 0.05 V from that of the stack with no layer, for an unknown cause. So the zero of these shifts is unsure by about that much, and those from the blank were mostly more negative than the measured ones.", "threshold_shift_of_all_cells_V": {"mean": -0.506, "standard_error": 0.07, "cells": 128, "mean_from_the_stack_with_no_layer": -0.242}, "r2SCAN": {"vacuum_step_hafnia_less_silica_eV": -0.107, "slab_gap_eV": 3.938, "highest_filled_state_shares": {"O": 0.95, "Si": 0.0, "Hf": 0.04, "Nd": 0.01, "In": 0.0}, "lowest_empty_state_shares": {"O": 0.63, "Si": 0.08, "Hf": 0.04, "Nd": 0.07, "In": 0.18}, "threshold_shift_V": -1.308, "largest_force_left_eV_per_angstrom": 0.111, "dopants": {"In": {"effective_coordination_number": 4.67, "oxygen_bond_angstrom": 2.088, "share_of_its_oxygens_on_Si": 0.1, "share_of_its_oxygens_on_Hf": 0.8}, "Nd": {"effective_coordination_number": 5.71, "oxygen_bond_angstrom": 2.392, "share_of_its_oxygens_on_Si": 0.15, "share_of_its_oxygens_on_Hf": 0.89}}, "Si_O_Si_bridges": 44, "oxygens_on_one_Si": 8, "O_O_bonds": 0}, "structure_from_the_learned_potentials": {"cell_angstrom": [10.5, 10.5, 29.0], "elements": "O O O O O Si Si O Si Si Si O Si Si O O O Si O Si Si O O Si Si Si O O O O O Si O O O O O O O O Si O O O Si O O O O O O O O Si O O O Si Si O Si Si Si O Si O Si O O O O O Hf O O O Hf O Hf O O O O O O O Hf O O O Hf Hf O O O O Hf O O O O O O Hf Hf O Hf O Hf O O Hf O O Hf Hf O O Hf O Hf O Hf O Hf O Hf O O Hf O Hf O O Hf O O O O O O O Hf Hf O O O Nd O Nd O In Nd O O O Nd O In Nd Nd O O O", "tags": "10101100000011110010110100110001001100111010000101011100101101001011011021122222121211221221222121211111111222211122211221121112221212122121121111111111111111111111", "positions_angstrom": [[9.845, 7.401, 10.424], [6.463, 9.793, 5.291], [8.409, 6.237, 12.218], [7.145, 3.904, 5.672], [6.733, 4.301, 12.234], [9.336, 0.79, 9.044], [5.062, 9.721, 6.129], [4.737, 3.018, 6.215], [2.286, 0.317, 6.209], [1.471, 7.931, 7.478], [6.609, 5.971, 8.564], [3.157, 4.156, 7.945], [2.15, 5.467, 12.09], [9.701, 6.049, 11.26], [1.329, 8.163, 9.046], [5.733, 2.587, 13.855], [5.326, 6.929, 8.19], [5.747, 4.28, 6.407], [3.124, 6.659, 12.498], [3.699, 2.698, 7.405], [0.322, 8.689, 10.184], [5.352, 2.534, 11.106], [3.79, 0.089, 5.573], [6.375, 2.728, 12.386], [8.681, 3.822, 6.24], [6.807, 9.943, 8.558], [9.897, 9.969, 9.774], [4.245, 8.789, 11.895], [4.597, 8.189, 6.019], [6.177, 4.528, 7.958], [0.676, 4.201, 8.584], [4.124, 1.971, 10.186], [8.748, 3.639, 7.86], [8.982, 10.395, 5.352], [0.506, 5.684, 12.188], [6.779, 5.944, 10.147], [1.889, 9.407, 6.92], [8.011, 6.479, 7.844], [9.766, 2.191, 9.794], [7.708, 0.742, 8.999], [2.189, 4.102, 9.281], [4.516, 2.015, 8.624], [7.882, 2.019, 12.623], [9.978, 0.842, 7.568], [9.97, 1.032, 5.952], [5.452, 10.163, 7.668], [8.366, 7.775, 5.529], [2.673, 2.762, 10.148], [2.732, 6.909, 7.225], [1.204, 9.041, 11.434], [0.962, 0.732, 5.345], [8.222, 2.728, 15.188], [3.957, 0.422, 10.724], [4.459, 7.471, 12.897], [9.45, 2.54, 5.593], [2.49, 1.681, 7.082], [5.858, 6.778, 12.46], [7.912, 9.303, 5.87], [5.244, 9.98, 11.285], [6.194, 9.463, 10.036], [9.066, 6.73, 6.584], [6.914, 5.801, 11.744], [4.341, 6.862, 6.88], [4.889, 5.607, 5.975], [8.211, 1.444, 14.167], [9.337, 5.275, 5.902], [9.734, 3.689, 9.137], [5.876, 0.168, 12.561], [0.046, 7.358, 6.914], [2.351, 5.203, 10.475], [9.382, 4.718, 10.348], [7.828, 9.237, 7.504], [9.338, 9.406, 22.169], [3.241, 3.983, 17.694], [9.041, 7.795, 18.022], [10.451, 0.656, 21.89], [6.67, 7.655, 23.26], [5.519, 2.406, 23.699], [4.079, 2.404, 22.18], [2.71, 9.397, 23.642], [9.246, 7.897, 15.294], [0.266, 5.906, 23.705], [1.318, 5.769, 19.129], [5.519, 5.909, 23.699], [7.202, 5.642, 15.954], [3.715, 5.853, 19.975], [6.671, 4.156, 23.265], [2.709, 5.9, 23.653], [3.851, 9.445, 20.077], [10.452, 4.154, 21.893], [9.336, 2.406, 22.172], [2.379, 7.572, 19.458], [2.673, 0.654, 21.694], [5.199, 4.154, 21.883], [2.71, 2.396, 23.658], [3.502, 0.426, 17.96], [9.337, 5.906, 22.168], [1.314, 2.332, 19.142], [0.267, 2.403, 23.709], [7.398, 0.173, 14.733], [8.977, 0.424, 17.964], [3.762, 7.881, 18.032], [2.011, 6.124, 15.789], [5.34, 0.627, 14.767], [10.297, 9.344, 18.303], [6.392, 7.865, 17.834], [6.492, 3.786, 15.756], [5.2, 7.652, 21.874], [4.082, 5.902, 22.179], [2.676, 7.642, 21.694], [7.958, 2.41, 23.637], [7.73, 7.577, 19.547], [6.115, 0.871, 18.66], [1.112, 3.233, 15.436], [1.419, 7.651, 23.278], [1.417, 4.151, 23.285], [7.927, 4.156, 21.68], [1.193, 7.938, 17.73], [5.178, 9.505, 18.431], [7.926, 0.66, 21.68], [6.667, 0.656, 23.263], [9.115, 5.924, 20.074], [2.48, 0.675, 19.631], [7.958, 9.406, 23.63], [2.371, 4.149, 19.544], [8.682, 2.403, 19.971], [7.823, 0.531, 19.604], [2.674, 4.144, 21.701], [0.268, 9.404, 23.706], [4.084, 9.402, 22.171], [6.631, 9.285, 19.873], [1.419, 0.652, 23.281], [1.582, 1.318, 12.433], [10.455, 7.656, 21.884], [8.065, 4.312, 19.419], [5.519, 9.406, 23.692], [7.959, 5.91, 23.632], [9.143, 9.402, 20.073], [7.929, 7.654, 21.677], [3.809, 2.431, 20.026], [9.336, 4.218, 17.863], [5.197, 0.656, 21.878], [2.771, 4.448, 15.418], [2.383, 10.098, 12.634], [4.577, 7.845, 14.429], [9.775, 0.969, 14.126], [6.456, 3.724, 17.864], [0.404, 2.88, 13.191], [1.466, 9.094, 14.076], [10.304, 2.216, 17.186], [5.26, 9.716, 16.28], [10.185, 9.607, 14.923], [5.077, 5.856, 17.907], [4.725, 4.768, 15.549], [6.67, 5.831, 19.532], [1.296, 9.533, 19.665], [10.348, 6.171, 16.961], [3.525, 0.127, 14.255], [4.741, 2.316, 18.09], [2.836, 8.906, 15.986], [6.967, 7.898, 15.529], [5.21, 2.087, 16.121], [0.656, 10.346, 16.665], [2.399, 4.324, 13.226]]}, "structure_after_r2SCAN": {"cell_angstrom": [10.5, 10.5, 29.0], "elements": "O O O O O Si Si O Si Si Si O Si Si O O O Si O Si Si O O Si Si Si O O O O O Si O O O O O O O O Si O O O Si O O O O O O O O Si O O O Si Si O Si Si Si O Si O Si O O O O O Hf O O O Hf O Hf O O O O O O O Hf O O O Hf Hf O O O O Hf O O O O O O Hf Hf O Hf O Hf O O Hf O O Hf Hf O O Hf O Hf O Hf O Hf O Hf O O Hf O Hf O O Hf O O O O O O O Hf Hf O O O Nd O Nd O In Nd O O O Nd O In Nd Nd O O O", "tags": "10101100000011110010110100110001001100111010000101011100101101001011011021122222121211221221222121211111111222211122211221121112221212122121121111111111111111111111", "positions_angstrom": [[9.701, 7.323, 10.236], [6.463, 9.793, 5.291], [8.368, 6.23, 12.182], [7.145, 3.904, 5.672], [6.559, 4.394, 12.189], [9.326, 0.775, 9.042], [5.062, 9.721, 6.129], [4.737, 3.018, 6.215], [2.286, 0.317, 6.209], [1.471, 7.931, 7.478], [6.609, 5.971, 8.564], [3.157, 4.156, 7.945], [2.072, 5.414, 12.025], [9.629, 6.039, 11.192], [1.308, 8.163, 9.033], [5.534, 2.629, 13.704], [5.326, 6.929, 8.19], [5.747, 4.28, 6.407], [3.1, 6.526, 12.506], [3.699, 2.698, 7.405], [0.212, 8.601, 10.126], [5.197, 2.57, 11.04], [3.79, 0.089, 5.573], [6.213, 2.822, 12.274], [8.681, 3.822, 6.24], [6.807, 9.943, 8.558], [9.846, 9.929, 9.746], [4.084, 8.712, 11.733], [4.597, 8.189, 6.019], [6.177, 4.528, 7.958], [0.676, 4.201, 8.584], [4.011, 1.942, 10.144], [8.748, 3.639, 7.86], [8.982, 10.395, 5.352], [0.452, 5.738, 12.081], [6.762, 5.998, 10.138], [1.889, 9.407, 6.92], [8.011, 6.479, 7.844], [9.774, 2.171, 9.784], [7.696, 0.751, 8.983], [2.177, 4.104, 9.256], [4.516, 2.015, 8.624], [7.671, 2.054, 12.448], [9.978, 0.842, 7.568], [9.97, 1.032, 5.952], [5.452, 10.163, 7.668], [8.366, 7.775, 5.529], [2.572, 2.728, 10.078], [2.732, 6.909, 7.225], [1.033, 8.808, 11.432], [0.962, 0.732, 5.345], [7.93, 2.73, 15.034], [3.844, 0.379, 10.601], [4.35, 7.482, 12.836], [9.45, 2.54, 5.593], [2.49, 1.681, 7.082], [5.825, 6.897, 12.448], [7.912, 9.303, 5.87], [5.101, 9.917, 11.194], [6.154, 9.449, 10.004], [9.066, 6.73, 6.584], [6.848, 5.884, 11.743], [4.341, 6.862, 6.88], [4.889, 5.607, 5.975], [7.955, 1.461, 13.998], [9.337, 5.275, 5.902], [9.738, 3.668, 9.128], [5.662, 0.112, 12.486], [0.046, 7.358, 6.914], [2.352, 5.218, 10.411], [9.335, 4.649, 10.356], [7.828, 9.237, 7.504], [8.742, 9.389, 21.78], [2.762, 3.961, 17.386], [8.413, 7.835, 17.529], [9.855, 0.639, 21.501], [6.074, 7.639, 22.871], [4.922, 2.389, 23.31], [3.483, 2.387, 21.791], [2.114, 9.38, 23.253], [8.899, 7.862, 14.885], [-0.33, 5.889, 23.316], [0.749, 5.749, 18.712], [4.923, 5.892, 23.31], [6.887, 5.689, 15.644], [3.13, 5.828, 19.585], [6.074, 4.14, 22.876], [2.113, 5.884, 23.264], [3.277, 9.444, 19.707], [9.856, 4.137, 21.504], [8.739, 2.389, 21.783], [1.802, 7.547, 19.051], [2.077, 0.637, 21.306], [4.602, 4.137, 21.495], [2.114, 2.38, 23.269], [2.97, 0.402, 17.584], [8.741, 5.889, 21.779], [0.75, 2.32, 18.73], [-0.33, 2.386, 23.32], [7.152, 0.193, 14.583], [8.454, 0.424, 17.556], [3.224, 7.869, 17.672], [1.372, 5.839, 15.497], [5.072, 0.65, 14.598], [9.749, 9.325, 17.895], [5.806, 7.799, 17.576], [6.115, 3.868, 15.512], [4.604, 7.635, 21.485], [3.485, 5.885, 21.79], [2.08, 7.625, 21.305], [7.361, 2.393, 23.248], [7.198, 7.539, 19.176], [5.573, 0.884, 18.417], [0.802, 2.973, 15.131], [0.822, 7.634, 22.89], [0.821, 4.134, 22.896], [7.33, 4.139, 21.292], [0.639, 7.922, 17.32], [4.681, 9.484, 18.179], [7.33, 0.643, 21.291], [6.071, 0.64, 22.874], [8.583, 5.945, 19.669], [1.898, 0.666, 19.246], [7.361, 9.39, 23.241], [1.774, 4.142, 19.187], [8.159, 2.392, 19.594], [7.326, 0.53, 19.227], [2.078, 4.127, 21.312], [-0.329, 9.387, 23.318], [3.487, 9.385, 21.782], [6.128, 9.278, 19.55], [0.823, 0.635, 22.892], [1.321, 1.167, 12.096], [9.858, 7.64, 21.496], [7.56, 4.3, 19.026], [4.922, 9.389, 23.304], [7.362, 5.893, 23.243], [8.615, 9.37, 19.664], [7.332, 7.637, 21.289], [3.22, 2.409, 19.653], [8.862, 4.216, 17.482], [4.6, 0.639, 21.489], [2.377, 4.29, 15.259], [2.2, 10.038, 12.474], [4.394, 7.958, 14.335], [9.51, 0.988, 13.892], [5.982, 3.748, 17.582], [0.216, 2.771, 12.942], [1.221, 9.119, 13.931], [9.783, 2.203, 16.807], [4.939, 9.811, 16.105], [9.858, 9.568, 14.59], [4.528, 5.851, 17.633], [4.334, 4.833, 15.362], [6.138, 5.799, 19.206], [0.746, 9.509, 19.265], [9.799, 6.17, 16.539], [3.249, 0.204, 14.066], [4.253, 2.323, 17.802], [2.454, 9.216, 15.853], [6.664, 7.977, 15.451], [4.751, 2.159, 15.852], [0.229, 10.383, 16.371], [2.198, 4.154, 13.029]]}, "notes_on_the_results": {"known_limit": "Where our DFT code holds a lanthanide's 4f shell in the core, it uses pslibrary's PAW files with an added f projector. That projector was set by agreement with VASP, so a repeat in VASP isn't wholly independent. "}, "run_times": ["melt and quench of 2 cells with the learned potential PET-MAD, 64 runs (164 atoms): 2,383 to 6,488 s each on 4 vCPUs (AMD EPYC, Intel Xeon).", "r²SCAN relaxation in our DFT code, 128 runs (164 atoms): 178 to 1,226 s each on 16 vCPUs (AMD EPYC, Intel Xeon).", "HSE06 single point in our DFT code, 4 runs (164 atoms): 500 to 1,017 s each on 16 vCPUs (AMD EPYC, Intel Xeon)."]}